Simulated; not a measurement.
{"formula": "VWMo14", "space_group": "Cmmm", "property": "plasma frequency and Fermi velocity", "method": {"name": "r²SCAN", "program": "The DFT code and BoltzTraP2 26.3.1", "known_error": "In our tests on 28 metals, its plasma frequencies missed the measured ones by 13% in the median and were mostly too high, most of all in the magnets Fe and FeSn, at 1.7 and 2.6 times the measured."}, "notes": ["BoltzTraP2 interpolated the bands from 6743 irreducible k-points. The sums over the Fermi surface are at 300 K, without spin–orbit coupling. The plasma frequency is Drude's, unscreened. All electrons are taken to have one mean free path λ, which isn't calculated. Correlations that make electrons heavier are left out."], "structure": {"cell": {"a": 6.283, "b": 8.886, "c": 8.886}, "sites": [["V", "2a", 0, 0, 0], ["W", "2b", 0.5, 0, 0], ["Mo", "2c", 0.5, 0, 0.5], ["Mo", "2d", 0, 0, 0.5], ["Mo", "4e", 0.25, 0.25, 0], ["Mo", "4f", 0.25, 0.25, 0.5], ["Mo", "8n", 0, 0.2494, 0.2486], ["Mo", "8o", 0.2486, 0, 0.2485]], "relaxed_in": "r²SCAN", "starting_structure": "a calculated one from the Alexandria database"}, "values": {"plasma_frequency_eV": 7.81, "rms_fermi_velocity_1e5_m_per_s": 8.4, "resistivity_times_mean_free_path_1e-16_ohm_m2": 7.14, "lowest_plasma_frequency_eV": 7.61, "highest_plasma_frequency_eV": 7.96, "resistivity_times_mean_free_path_along_best_axis_1e-16_ohm_m2": 6.9, "resistivity_times_mean_free_path_along_worst_axis_1e-16_ohm_m2": 7.52}, "ground_state": {"method": "r²SCAN", "program": "dft", "energy_above_hull_meV_per_atom": 0, "magnetic_order": "none"}, "notes_on_the_results": {"notes": ["The plasma frequency is 7.96 eV along a, 7.86 along b and 7.61 along c, with a root mean square of 7.81. On their own k-mesh, these sums have 0.51 states per eV and atom at the Fermi level.", "The resistivity times λ is 6.90 × 10⁻¹⁶ Ω m² along a, 7.04 along b and 7.52 along c, with a harmonic mean of 7.14."]}, "run_times": {"this_property": ["r²SCAN single point with band energies, 24 runs (16 atoms, 245 k-points): from 11 s (bands at 64 k-points) to 55 s (bands at 320 k-points) on 16 vCPUs, summing to 14 min.", "BoltzTraP2, band interpolation and Boltzmann transport, 5 runs (16 atoms, 21 bands): from 10 s (64 irreducible k-points) to 63 s (2,496 irreducible k-points) on 4 vCPUs (AMD EPYC), summing to 2.1 min.", "BoltzTraP2, band interpolation and Boltzmann transport (16 atoms, 21 bands, 6,743 irreducible k-points): 2.9 min on 32 vCPUs (AMD EPYC).", "Together these used 5.4 vCPU-hours."]}}